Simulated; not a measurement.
{"formula": "Ti4Ni3Zn", "space_group": "R-3m", "property": "relaxed structure and formation energy", "method": {"name": "r²SCAN", "program": "dft", "known_error": "On alloys and other crystals with few anions or none in our tests, it missed measured formation enthalpies by 0.05 eV per atom and volumes by 1.5% on average. Its competing phases and elements may have used any of our builds. Put on one zero, their energies agreed within 0.13 meV per atom in nine of ten, but about one magnetic run in fifty ended in another state."}, "notes": ["A learned potential took the relaxation's first steps, and DFT finished it. No distortion of lower symmetry was looked for, except any that an order of spins or orbitals brings, so the crystal may be unstable against one.", "The hull is built from a list of measured and predicted phases of these elements, in the same method. Most of those were relaxed by a learned potential and then loosely by DFT, which in a few left the potential's cell as it was.", "In our tests the cohesive energies of 22 transition metals missed by 0.4 eV per atom on average, and a compound carries its elements' errors in proportion.", "The states at the Fermi level are averaged over about 0.1 eV.", "A label such as Ti1 counts that element's sites, in the structure's order.", "The formation energy is relative to ω-Ti (lower in r²SCAN than its usual form), ferromagnetic fcc Ni and hcp Zn.", "Our list of phases has no other structure of this formula, so none was compared.", "r²SCAN can give a metal moments that are too large, or that the real one lacks, and can choose the wrong order."], "caution": "Some of these results are doubtful; see the notes after them.", "structure": {"cell": {"a": 4.27, "c": 21.086}, "sites": [["Ti", "6c", 0, 0, 0.1186], ["Ti", "6c", 0, 0, 0.3701], ["Ni", "3a", 0, 0, 0], ["Ni", "6c", 0, 0, 0.2377], ["Zn", "3b", 0, 0, 0.5]], "relaxed_in": "r²SCAN", "before_relaxation": {"source": "a calculated one from the Alexandria database", "space_group": "R-3m", "cell": {"a": 4.28, "c": 21.372}, "sites": [["Ti", "6c", 0, 0, 0.1184], ["Ti", "6c", 0, 0, 0.3711], ["Ni", "3a", 0, 0, 0], ["Ni", "6c", 0, 0, 0.2381], ["Zn", "3b", 0, 0, 0.5]]}}, "values": {"formation_energy_eV_per_atom": -0.299, "energy_above_hull_meV_per_atom": 66, "cohesive_energy_eV_per_atom": 4.57, "band_gap_eV": 0.0, "states_at_fermi_level_per_eV_per_atom": 0.89, "unenhanced_sommerfeld_coefficient_mJ_per_K2_per_mol_of_atoms": 2.11, "density_g_per_cm3": 6.48, "volume_Å3_per_atom": 13.87, "magnetic_order": "antiferromagnetic", "kind_of_order_is_decided_in_this_method": true, "net_moment_μB_per_formula_unit": 0.0, "dimensions_of_bonding": 3, "is_polar": false, "nearest_neighbours_Å": {"Ti–Ni": 2.5, "Ti–Zn": 2.67}, "neighbours": {"Ti1": "5 Ni (1 at 2.50 and 4 at 2.51 Å), 3 Zn at 2.67 Å and 6 Ti (3 at 3.01 and 3 at 3.19 Å)", "Ti2": "7 Ni (3 at 2.58, 3 at 2.76 and 1 at 2.79 Å), 1 Zn at 2.74 Å and 6 Ti (3 at 2.91 and 3 at 3.01 Å)", "Ni1": "8 Ti (2 at 2.50 and 6 at 2.58 Å) [cube]", "Ni2": "8 Ti (4 at 2.51, 3 at 2.76 and 1 at 2.79 Å) and 3 Zn at 2.88 Å", "Zn": "8 Ti (6 at 2.67 and 2 at 2.74 Å) and 6 Ni at 2.88 Å"}, "shortest_distances_of_other_pairs_Å": {"Ni–Ni": 3.19}, "lowest_mixture_of_other_formulas": [{"formula": "TiNi", "space_group": "Cmcm", "share_of_atoms": 0.75, "formation_energy_eV_per_atom": -0.4, "structure_is_from": "the Materials Project"}, {"formula": "TiZn", "space_group": "P4/mmm", "share_of_atoms": 0.25, "formation_energy_eV_per_atom": -0.263, "structure_is_by_analogy": true}], "energy_above_that_mixture_meV_per_atom": 66}, "notes_on_the_results": {"notes": ["In its magnetic order, a distortion strains the crystal by up to 2.2% and shifts atoms by up to 0.06 Å, which is averaged out in the structure that is given."]}, "run_times": {"relaxation_and_ground_state": ["The learned potential PET-OMat, first guess at the structure, which DFT may not use (8 atoms): 14 s on 4 vCPUs (AMD EPYC).", "r²SCAN single point, 9 runs: from 6 s (8 atoms, 256 k-points, light settings) to 61 s (16 atoms, 128 k-points, spin-polarised, light settings) on 4 vCPUs, summing to 3.1 min.", "r²SCAN single point, 9 runs (spin-polarised): from 13 s (8 atoms, 864 k-points) to 46 s (16 atoms, 432 k-points) on 16 vCPUs, summing to 3.2 min.", "r²SCAN relaxation, 2 runs (spin-polarised, 7 steps): 21 s (8 atoms, 392 k-points) and 72 s (16 atoms, 200 k-points) on 16 vCPUs (AMD EPYC).", "r²SCAN relaxation (8 atoms, 392 k-points, 5 steps): 14 s on 4 vCPUs (AMD EPYC).", "r²SCAN single point with band energies (16 atoms, 432 k-points, bands at 282 k-points, spin-polarised): 79 s on 16 vCPUs (AMD EPYC).", "Together these used 1.9 vCPU-hours."]}}